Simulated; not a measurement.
{"formula": "GdRhSi3", "space_group": "I4mm", "property": "orbital make-up of the electronic states", "method": {"name": "r²SCAN, with Löwdin's projections of the states", "program": "our DFT code", "known_error": "In our tests on 61 crystals, our DFT code and VASP agreed within 0.05 eV on a centre and 1 point on a share nine times in ten, but another choice of orbitals often changes a share by 10 to 60% of itself, and typically moves a centre by 0.1 eV, or by 0.3 for an early metal's d and 0.7 for a metal's p."}, "notes": ["Our DFT code projects the states on free atoms' orbitals, made orthogonal by Löwdin's method, and our own script averages over energy, so counts and shares are approximate.", "A shell's centre is the mean energy of the middle 80% of its filled states, over all its element's atoms, and its marks are the means around their 10% and 90% points. Its count includes its share of the bonds, so a formally empty shell has one too.", "r²SCAN puts Gd's filled 4f states about 3 eV too high, and its empty ones too low.", "Energies are from the Fermi level, and states are counted down to −12 eV, or −17 for Gd 5d and Si 3p. A shell may have gaps between its marks, so its centre is a mean and needn't be a level. Weight in a distant band can pull a mark far out, and the centre too.", "Densities of states are of both spins, and are converged to about 5%, except beside narrow peaks and in dips. Those at the Fermi level are averaged over about 0.1 eV, so beside a steep edge they take in its tail.", "The rest of the states lies in shells that aren't named, such as most elements' outer s, or in no orbital, as between the atoms. Most metals' empty p shells aren't projected on, so their neighbours' counts and shares take in part of that weight.", "The d shell of Gd is wide enough to take in part of the neighbours' states, so its weight in the filled states and at the Fermi level can be too high.", "These states are calculated without spin–orbit coupling, which would split Gd 4f.", "The remaining notes are on the crystal's structure and ground state.", "r²SCAN can choose the wrong magnetic order in a metal."], "values": {"filled_shells": {"Gd 5d": {"electrons_per_atom": 2.2, "centre_eV": -3.4, "lower_mark_eV": -8.8, "upper_mark_eV": -0.8}, "Gd 4f": {"electrons_per_atom": 7.1, "centre_eV": -5.5, "lower_mark_eV": -5.6, "upper_mark_eV": -5.4}, "Rh 4d": {"electrons_per_atom": 8.4, "centre_eV": -3.82, "lower_mark_eV": -6.0, "upper_mark_eV": -1.9}, "Si 3p": {"electrons_per_atom": 2.7, "centre_eV": -4.23, "lower_mark_eV": -8.8, "upper_mark_eV": -1.2}}, "states_at_the_fermi_level_per_eV_per_atom": 0.31, "mean_states_per_eV_per_atom_in_ranges_from_the_fermi_level": {"−1.5 to 0 eV": 0.35, "−0.3 to 0 eV": 0.29, "0 to 0.3 eV": 0.29, "0 to 1.5 eV": 0.52}, "shares_at_the_fermi_level_percent": {"Si 3p": 42, "Gd 5d": 19, "Rh 4d": 16, "Gd 4f": 5, "the rest": 18}, "states_at_the_fermi_level_per_eV_per_atom_of_its_element": {"Gd 5d": 0.29, "Gd 4f": 0.072, "Rh 4d": 0.25, "Si 3p": 0.22}}, "structure": {"cell": {"a": 4.169, "c": 9.785}, "sites": [["Gd", "2a", 0, 0, 0], ["Rh", "2a", 0, 0, 0.3446], ["Si", "2a", 0, 0, 0.5826], ["Si", "4b", 0, 0.5, 0.2336]], "relaxed_in": "r²SCAN", "starting_structure": "a calculated one from the Open Quantum Materials Database"}, "ground_state": {"method": "r²SCAN", "program": "our DFT code", "energy_above_hull_meV_per_atom": 0, "magnetic_order": "antiferromagnetic"}, "notes_on_the_results": {"notes": ["Within 1.5 eV of the Fermi level the density of states, per eV and atom and averaged over about 0.1 eV, is highest (3.80) at the upper end of that range. Within 1.5 eV of the Fermi level it is lowest (0.24) at −0.30 eV."]}, "run_times": {"this_property": ["Our DFT code, r²SCAN single point with density of states (10 atoms, 324 k-points, 1,792-point k-mesh for the density of states, spin-polarised): 32 s on 16 vCPUs (AMD EPYC)."]}}